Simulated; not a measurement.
{"formula": "La3Bi2Sb", "space_group": "Immm", "property": "plasma frequency and Fermi velocity", "method": {"name": "r²SCAN+rVV10", "program": "The DFT code and BoltzTraP2 26.3.1", "known_error": "In our tests on 28 metals, its plasma frequencies missed the measured ones by 13% in the median and were mostly too high, most of all in the magnets Fe and FeSn, at 1.7 and 2.6 times the measured."}, "notes": ["BoltzTraP2 interpolated the bands from 438 irreducible k-points. The sums over the Fermi surface are at 300 K, without spin–orbit coupling. The plasma frequency is Drude's, unscreened. All electrons are taken to have one mean free path λ, which isn't calculated. Correlations that make electrons heavier are left out."], "caution": "Some of these results are doubtful; see the notes after them.", "values": {"plasma_frequency_eV": 1.0, "rms_fermi_velocity_1e5_m_per_s": 4.17, "resistivity_times_mean_free_path_1e-16_ohm_m2": 212, "lowest_plasma_frequency_eV": 0.99, "highest_plasma_frequency_eV": 1.01, "resistivity_times_mean_free_path_along_best_axis_1e-16_ohm_m2": 209, "resistivity_times_mean_free_path_along_worst_axis_1e-16_ohm_m2": 215}, "structure": {"cell": {"a": 4.662, "b": 6.595, "c": 13.988}, "sites": [["La", "2a", 0, 0, 0], ["La", "4i", 0, 0, 0.336], ["Bi", "4j", 0.5, 0, 0.1674], ["Sb", "2d", 0.5, 0, 0.5]], "relaxed_in": "r²SCAN+rVV10", "starting_structure": "a calculated one from the Alexandria database"}, "ground_state": {"method": "r²SCAN+rVV10", "program": "dft", "energy_above_hull_meV_per_atom": 1, "magnetic_order": "none"}, "notes_on_the_results": {"notes": ["The plasma frequency is 1.01 eV along a, 1.00 along c and 0.99 along b, with a root mean square of 1.00. On their own k-mesh, these sums have 0.079 states per eV and atom at the Fermi level.", "The resistivity times λ is 209 × 10⁻¹⁶ Ω m² along a, 212 along c and 215 along b, with a harmonic mean of 212.", "In this method it has few carriers, whose number rests on a slight overlap of the bands, so these figures are only rough.", "The remaining notes are on the crystal's structure and ground state.", "Spin–orbit coupling takes the ground state's density of states at the Fermi level from 0.08 to 0.14 per eV per atom."]}, "run_times": {"this_property": ["r²SCAN+rVV10 single point with band energies (6 atoms, 192 k-points, bands at 66 k-points): 20 s on 4 vCPUs (AMD EPYC).", "r²SCAN+rVV10 single point with band energies, 4 runs (6 atoms, 192 k-points): from 9 s to 17 s (both of those: bands at 320 k-points) on 16 vCPUs (AMD EPYC), summing to 49 s.", "BoltzTraP2, band interpolation and Boltzmann transport, 3 runs (6 atoms, 5 bands): from 3 s (66 irreducible k-points) to 6 s (438 irreducible k-points) on 4 vCPUs (AMD EPYC), summing to 12 s.", "Together these used 15 vCPU-minutes."]}}